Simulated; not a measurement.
{"formula": "Zr3MnGa3", "space_group": "C2/m", "property": "plasma frequency and Fermi velocity", "method": {"name": "r²SCAN", "program": "The DFT code and BoltzTraP2 26.3.1", "known_error": "In our tests on 28 metals, its plasma frequencies missed the measured ones by 13% in the median and were mostly too high, most of all in the magnets Fe and FeSn, at 1.7 and 2.6 times the measured."}, "notes": ["BoltzTraP2 interpolated the bands from 614 irreducible k-points. The sums over the Fermi surface are at 300 K, without spin–orbit coupling. The plasma frequency is Drude's, unscreened. All electrons are taken to have one mean free path λ, which isn't calculated. Correlations that make electrons heavier are left out.", "These are the figures of the magnetic order that is given, and can change much with that order.", "The remaining notes are on the crystal's structure and ground state.", "r²SCAN can give a metal moments that are too large, or that the real one lacks, and can choose the wrong order."], "values": {"plasma_frequency_eV": 2.02, "rms_fermi_velocity_1e5_m_per_s": 2.54, "resistivity_times_mean_free_path_1e-16_ohm_m2": 32.5, "lowest_plasma_frequency_eV": 1.73, "highest_plasma_frequency_eV": 2.22, "resistivity_times_mean_free_path_along_best_axis_1e-16_ohm_m2": 27.2, "resistivity_times_mean_free_path_along_worst_axis_1e-16_ohm_m2": 41.0}, "structure": {"cell": {"a": 10.358, "b": 4.007, "c": 13.292, "beta": 109.65}, "sites": [["Zr", "4i", 0.0145, 0, 0.3733], ["Zr", "4i", 0.1072, 0, 0.923], ["Zr", "4i", 0.2409, 0, 0.2279], ["Mn", "4i", 0.2639, 0, 0.5986], ["Ga", "4i", 0.3751, 0, 0.4534], ["Ga", "4i", 0.3833, 0, 0.9254], ["Ga", "4i", 0.474, 0, 0.7708]], "relaxed_in": "r²SCAN", "starting_structure": "a calculated one from the Alexandria database"}, "ground_state": {"method": "r²SCAN", "program": "dft", "energy_above_hull_meV_per_atom": 25, "magnetic_order": "antiferromagnetic"}, "notes_on_the_results": {"notes": ["The plasma frequency is 2.22 eV along b, 2.07 at 11° from [10−1] and 1.73 at 4° from [101], with a root mean square of 2.02. On their own k-mesh, these sums have 0.45 states per eV and atom at the Fermi level.", "The resistivity times λ is 27.2 × 10⁻¹⁶ Ω m² along b, 32.0 at 5° from [10−1] and 41.0 at 10° from [101], with a harmonic mean of 32.5."]}, "run_times": {"this_property": ["r²SCAN single point with band energies, 5 runs (14 atoms, 400 k-points, spin-polarised): from 70 s (bands at 320 k-points) to 4.7 min (bands at 614 k-points) on 16 vCPUs, summing to 12 min.", "BoltzTraP2, band interpolation and Boltzmann transport, 3 runs (14 atoms, 18 bands): from 6 s (82 irreducible k-points) to 8 s (614 irreducible k-points) on 4 vCPUs (AMD EPYC), summing to 21 s.", "Together these used 3.4 vCPU-hours."]}}